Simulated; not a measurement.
{"formula": "Y6InSi2", "space_group": "Immm", "property": "magnetic ordering temperature, exchange couplings and magnons", "method": {"name": "r²SCAN linear response, with a classical Monte Carlo", "program": "The DFT code and UppASD 6.0.2"}, "notes": ["The spins are turned slightly, with all the electrons free to relax, and the energy is mapped on E = −Σ J e·e over pairs of unit vectors, so a positive J favours parallel spins.", "The response is on a k-mesh of 192 points, with 192 empty bands and a smearing of 0.1 eV.", "The model leaves out anisotropy, which can hold a collinear order against a small gain.", "The Curie–Weiss temperature is much rougher than an ordering temperature, and can have the wrong sign where couplings compete.", "A coupling's neighbours are the number of such pairs that an atom of its first site has, on average.", "An element's sites are numbered as they come in the structure."], "caution": "Some of these results are doubtful; see the notes after them.", "values": {"curie_temperature_K": null, "mean_field_temperature_K": null, "curie_weiss_temperature_K": 15, "model_keeps_the_order": false, "magnon_bandwidth_meV": null, "mean_spins_with_what_they_induce_μB": {"Y1": 0.06, "Y3": 0.14}, "chief_couplings": [{"pair": "Y3–Y3", "distance_Å": 3.55, "neighbours": 1, "J_meV": 1.24}, {"pair": "Y3–Y3", "distance_Å": 4.26, "neighbours": 1, "J_meV": 1.54}, {"pair": "Y3–Y3", "distance_Å": 5.36, "neighbours": 2, "J_meV": -0.46}, {"pair": "Y3–Y3", "distance_Å": 5.55, "neighbours": 1, "J_meV": 1.1}, {"pair": "Y3–Y3", "distance_Å": 6.16, "neighbours": 1, "J_meV": 0.41}, {"pair": "Y1–Y3", "distance_Å": 3.61, "neighbours": 2, "J_meV": 0.35}, {"pair": "Y1–Y3", "distance_Å": 3.63, "neighbours": 2, "J_meV": 0.1}, {"pair": "Y1–Y1", "distance_Å": 3.93, "neighbours": 1, "J_meV": 0.08}]}, "structure": {"cell": {"a": 9.545, "b": 9.712, "c": 10.349}, "sites": [["Y", "8l", 0, 0.2025, 0.2398], ["Y", "8m", 0.2982, 0, 0.3206], ["Y", "8n", 0.2767, 0.1827, 0], ["In", "2a", 0, 0, 0], ["In", "2c", 0.5, 0.5, 0], ["Si", "4g", 0, 0.3682, 0], ["Si", "4j", 0.5, 0, 0.1156]], "relaxed_in": "r²SCAN", "starting_structure": "a calculated one from the Alexandria database"}, "ground_state": {"method": "r²SCAN", "program": "dft", "energy_above_hull_meV_per_atom": 9, "magnetic_order": "ferromagnetic"}, "notes_on_the_results": {"notes": ["No d or f shell in it has a moment of over 0.25 μB, so the model takes the atoms with the largest moments for its spins. Such moments needn't act as rigid spins, so its temperatures may be far off.", "In this calculation it is a metal.", "All of one atom's couplings add up to: Y1 +0.94, Y3 +4.89 meV. The model fades them out between 7 and 14 Å, and each sum is of the faded ones, though the chief couplings are given whole.", "Cooled in UppASD, the model ends in a spiral or canted state, 0.79 meV per spin below this order. That gain is 35.2% of the cooled state's energy. In that state the Y1–Y3 pairs at 5.21 Å that are parallel in this order have a mean cosine of −0.51, and the Y3–Y3 pairs at 5.36 Å that are parallel in this order have a mean cosine of −0.52.", "In a classical Monte Carlo (UppASD) the cooled state orders at 12 K, against 24 K in mean field. Since that state isn't the collinear order that was calculated, neither of its temperatures is given as a value. Couplings from small turns may not hold so far from the calculated order, so they suggest only that turning some spins would lower it. In one direction its order has next to no stiffness, since its layers or chains are hardly coupled or since couplings cancel, and a lone layer or chain of such spins never quite orders. So the Monte Carlo's figure is only an estimate: the temperature at which the order spreads across the finite sample that was simulated, or across one of its layers. Whether and where the real crystal orders would depend on its anisotropy and on quantum fluctuations, which are left out.", "The remaining notes are on the crystal's structure and ground state.", "DFT often gives a metal weak moments that the real one lacks, so this one's may not be real."]}, "run_times": {"this_property": ["r²SCAN single point (18 atoms, 32 k-points, spin-polarised, light settings): 23 s on 4 vCPUs (AMD EPYC).", "r²SCAN single point with exchange couplings (18 atoms, 192 k-points, spin-polarised): 63 min on 16 vCPUs (AMD EPYC).", "UppASD, classical Heisenberg Monte Carlo temperature scan with the model's ground state (8 spins and 724 couplings per cell, supercells of some thousands of spins): 2.4 min on 16 vCPUs (AMD EPYC).", "Together these used 18 vCPU-hours."]}}